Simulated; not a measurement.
{"formula": "Na3PrHo2Se6", "space_group": "C2/m", "property": "band gap", "method": {"name": "HSE06, without phonons or spin–orbit coupling", "program": "our DFT code", "known_error": "In our tests on six semiconductors with 4f electrons in the core, HSE06's gap was narrower than the measured one, mostly an edge of absorption, by 0.35 eV on average and by up to 0.6."}, "notes": ["Real 4f levels can lie within the gap, and absorb light below it.", "Coordinates of k are in the reciprocal axes of the conventional cell.", "The remaining notes are on the crystal's structure and ground state.", "Pr and Ho are calculated as trivalent, with their 4f electrons held in the core, so those moments and levels are left out. Their PAW files are pslibrary's, regenerated with an added f projector that was set by agreement with VASP."], "structure": {"cell": {"a": 7.189, "b": 12.456, "c": 7.279, "beta": 109.27}, "sites": [["Na", "2a", 0, 0, 0], ["Na", "4g", 0, 0.3355, 0], ["Pr", "2d", 0, 0.5, 0.5], ["Ho", "4h", 0, 0.167, 0.5], ["Se", "4i", 0.2336, 0, 0.7353], ["Se", "8j", 0.2509, 0.3276, 0.7347]], "relaxed_in": "r²SCAN+rVV10", "starting_structure": "a calculated one from the Alexandria database"}, "values": {"band_gap_eV": 2.59, "gap_type": "indirect", "valence_top_at": "Γ", "conduction_bottom_at": "zone-boundary point k = (0, 1, 0)", "least_direct_gap_eV": 3.05, "least_direct_gap_at": "zone-boundary point k = (0.5, 0.5, −0.5)"}, "ground_state": {"method": "r²SCAN+rVV10", "program": "our DFT code", "energy_above_hull_meV_per_atom": 6, "band_gap_eV": 2.14, "magnetic_order_without_4f_moments": "none"}, "run_times": {"this_property": ["Our DFT code, HSE06 single point with band energies (12 atoms, 36 k-points, bands at 3 k-points): 1.9 min on 16 vCPUs (Intel Xeon)."]}}